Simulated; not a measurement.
{"formula": "C10H11Cl2NO2", "space_group": "Pc", "property": "effective masses", "method": {"name": "r²SCAN+rVV10 without spin–orbit coupling or phonons, as the bare bands' conductivity masses, averaged over each edge's carriers at 300 K", "program": "The DFT code and BoltzTraP2 26.3.1", "known_error": "We have no test on crystals of molecules or on bands as narrow as its electrons', whose masses depend strongly on the functional, and whose real carriers often hop as small polarons."}, "notes": ["A carrier's mass is the harmonic mean over directions.", "The distance to the next band is the least at one k-point, among the states within 0.1 eV of the edge.", "A density-of-states mass gives the effective density of states at 300 K, and can lie under the conductivity mass where a band isn't parabolic.", "Coordinates of k are in the reciprocal axes of the conventional cell.", "The remaining notes are on the crystal's structure and ground state.", "In a crystal of molecules, the gap in r²SCAN+rVV10 was typically 35 to 45% narrower than by G₀W₀ in our tests."], "structure": {"cell": {"a": 8.458, "b": 4.174, "c": 15.308, "beta": 106.71}, "sites": [["C", "2a", 0, 0.0004, 0], ["C", "2a", 0.0081, 0.0725, 0.0906], ["C", "2a", 0.1254, 0.2042, 0.4753], ["C", "2a", 0.1461, 0.0458, 0.6685], ["C", "2a", 0.6046, 0.4156, 0.8652], ["C", "2a", 0.6055, 0.4455, 0.5532], ["C", "2a", 0.7412, 0.2974, 0.9444], ["C", "2a", 0.742, 0.3639, 0.0345], ["C", "2a", 0.8681, 0.1136, 0.9296], ["C", "2a", 0.875, 0.2462, 0.1037], ["H", "2a", 0.0665, 0.3832, 0.4248], ["H", "2a", 0.1262, 0.0091, 0.7346], ["H", "2a", 0.1731, 0.2973, 0.6618], ["H", "2a", 0.2126, 0.3194, 0.5329], ["H", "2a", 0.4834, 0.3538, 0.8723], ["H", "2a", 0.4967, 0.4033, 0.0457], ["H", "2a", 0.6071, 0.3233, 0.3598], ["H", "2a", 0.5686, 0.2519, 0.5037], ["H", "2a", 0.6149, 0.3154, 0.8014], ["H", "2a", 0.6384, 0.3403, 0.6211], ["H", "2a", 0.8642, 0.0548, 0.86], ["O", "2a", 0.7526, 0.1683, 0.2179], ["O", "2a", 0.9746, 0.4574, 0.2499], ["N", "2a", 0.8677, 0.2948, 0.1976], ["Cl", "2a", 0.2502, 0.0285, 0.9192], ["Cl", "2a", 0.3384, 0.1607, 0.1744]], "relaxed_in": "r²SCAN+rVV10", "starting_structure": "a measured one from the Crystallography Open Database"}, "values": {"electron_mass_mₑ": 17, "electron_masses_by_direction_mₑ": {"at 14° from c": 10, "at 14° from the normal to the bc plane": 24, "along b": 24}, "electron_density_of_states_mass_mₑ": 9.5, "effective_density_of_conduction_states_at_300_K_per_cm3": 7.3e+20, "conduction_bottom_at": "zone-boundary point k = (0, 0.5, 0)", "distance_to_the_next_conduction_band_eV": 0.0, "hole_mass_mₑ": 2.5, "hole_masses_by_direction_mₑ": {"along b": 1.5, "at 3° from a": 2.1, "at 3° from the normal to the ab plane": 13}, "hole_density_of_states_mass_mₑ": 2.7, "effective_density_of_valence_states_at_300_K_per_cm3": 1.1e+20, "valence_top_at": "zone-boundary point k = (0, 0.5, 0)", "distance_to_the_next_valence_band_eV": 0.0}, "ground_state": {"method": "r²SCAN+rVV10", "program": "dft", "energy_above_hull_meV_per_atom": 353, "magnetic_order": "none"}, "notes_on_the_results": {"notes": ["The remaining notes are on the crystal's structure and ground state.", "Its volume ends 9% smaller and its cell's b ends 8% shorter than in the measured structure from which it began. The calculation leaves out thermal and zero-point expansion."]}, "run_times": {"this_property": ["r²SCAN+rVV10 single point with band energies, 5 runs (52 atoms, 18 k-points): from 10 s (bands at 10 k-points) to 2.2 min (bands at 320 k-points) on 16 vCPUs (AMD EPYC), summing to 5.0 min.", "BoltzTraP2, band interpolation and Boltzmann transport (52 atoms, 4 bands, 143 irreducible k-points): 3 s on 4 vCPUs (AMD EPYC).", "Together these used 80 vCPU-minutes."]}}